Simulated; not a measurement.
{"step": "SiFN(CH3)2* → N(CH3)2* + SiF*", "face": "Mo₅Si₃(110)", "about": "Part of a network of reactions for the thermal atomic layer deposition of Mo5Si3 on itself. The slab was cut from the crystal at rev-vdW-DF2's lattice (a = 9.661, c = 4.905 Å), and is 6.8 Å thick, with its lowest 39% of atoms held and Si outermost. In rev-vdW-DF2 it had the lowest surface energy of 18 endings of 3 low-index faces that aren't polar, each in its smallest cell, at chemical potentials midway between those of the film's equilibria with its two neighbouring solids. In rev-vdW-DF2's tests of this slab with Cl, CO and an adatom, a finer k-mesh than the energies' moved an energy of adsorption by up to 0.01 eV (0.7%), a wider cell (where the site was the same) by 0.010 eV (0.5%), and more held layers by 0.11 eV (5.8%), where the percentages are of those energies' mean size.", "method": "Plane-wave PAW DFT in our DFT code. rev-vdW-DF2 made the structures and vibrations, from starts that learned potentials proposed, and r²SCAN+rVV10, optB88-vdW and RPBE are single points on those structures. optB88-vdW is close kin to rev-vdW-DF2, so their agreement shows little, and RPBE has no dispersion, so it binds large fragments too weakly. A star marks what is adsorbed. Each fragment is alone in its cell on a clean face, where a film that grows is crowded and rough. Energies are electronic, with no zero-point energy unless they say so. The slab is Mo30Si24, with its lowest 21 atoms held, in a cell of 1.01 nm² by 25 Å, with a dipole correction. Its k-mesh is 2×2 shifted for structures and 3×3 for energies, which are extrapolated from a Gaussian smearing of 0.2 eV. Each energy had a search for lower electronic states. rev-vdW-DF2's also tested for a magnet, and the other methods have spin only where it found one. Wavenumbers are with the slab held still, so by the reduced mass the stretch of a bond to one of its atoms is too low, by up to about half where that atom is much the lighter. Reactants and products are each at their lowest found, and apart, from runs that aren't among those timed here. Atoms count as bonded within 1.22 times the sum of their covalent radii plus 0.1 Å, and hollows of different stacking aren't told apart.", "search": "The learned potential PET-MAD began 18 scans and 40 guesses with the bonds half made, and refined the lowest, which it also tried at 24 other places. Another learned potential climbed from 32 copies of the lowest tops. DFT tried 4 of the lowest paths, and a lower one may exist. Moves between sites and conformers are taken to be faster than the step. One calculator jumped between all these structures, which is the likely cause of any warning on its trajectory's energy.", "known_errors": ["Against 15 barriers of small molecules on Ru, Rh, Ir and NiAl, derived from measurements (three are those of functionals that match molecular beams, one of them RPBE), the mean absolute error was 0.41 eV (46% of the mean size) in rev-vdW-DF2, 0.50 (55%) in r²SCAN+rVV10, 0.35 (39%) in optB88-vdW and 0.16 (18%) in RPBE. On average rev-vdW-DF2 put the 7 from the gas 0.56 eV (77%) too low, the 5 splittings on the surface 0.29 eV (31%) too low and the 3 recombinations 0.28 eV (22%) too high. In rev-vdW-DF2, 29 differences between them of over 0.2 eV (0.87 on average) were 58% off, and 86% had the right sign. So rev-vdW-DF2 missed our pass mark (0.2 eV and 25%, with differences under 50% off and 85% right in sign). RPBE met it. Trends between faces are barely tested. No measured case had a halogen, a precursor or a large ligand, or was on Mo or a silicide.", "A random 162 steps were searched again on PET-MAD alone, about three times as hard and from another seed. In rev-vdW-DF2 its top was over 0.1 eV lower (about 14% of a typical barrier) in 24, and that much higher in 11. Only 10 of the lower ones were converged saddles that lead to the products, and those were at most 0.5 eV lower.", "As a test of the program alone, VASP made r²SCAN+rVV10 single points on the same structures for 1099 steps of smaller fragments without spin. Its barriers differed from our DFT code's by a mean 0.004 eV (0.6% of their mean size), and by at most 0.03."], "outcome": "The top is a saddle that was converged on DFT's forces, with a negative curvature along its mode. DFT relaxations from its two sides gave the structures before and after it. Those could stop at 0.05 eV/Å, so either may be a shelf and no true minimum.", "top_above_the_reactants_eV": {"rev-vdW-DF2": 0.98, "r²SCAN+rVV10": 1.1, "optB88-vdW": 1.03, "RPBE": 1.12, "range": "0.14 eV, 13% of their mean size (0.12 eV without RPBE)"}, "reaction_energy_eV": {"rev-vdW-DF2": -0.21, "r²SCAN+rVV10": -0.18, "optB88-vdW": -0.17, "RPBE": 0.08, "range": "0.29 eV, 181% of their mean size (0.04 eV without RPBE)", "signs": "differ, but only by RPBE's"}, "rates": {"about": "By transition-state theory, at kT/h over the highest in free energy of the top and the two sides, with no tunnelling, diffusion or count of equivalent paths. Where two fragments meet, a constant is per site, and is to be multiplied by both coverages. The adsorbate's atoms vibrate harmonically on a rigid slab, with imaginary modes and those under 50 cm⁻¹ raised to that, which understates the entropy of what is loosely bound.", "°C": [200, 300, 400], "forward": {"rev-vdW-DF2_zero_point_change_to_the_top_eV": -0.02, "rev-vdW-DF2_prefactor_over_the_top_at_300_°C_per_s": "5.2e+11", "log10_rate_constant_per_s": {"rev-vdW-DF2": [1.5, 3.3, 4.5], "r²SCAN+rVV10": [0.2, 2.2, 3.6], "optB88-vdW": [1.0, 2.9, 4.2], "RPBE": [0.0, 2.0, 3.5], "range": [1.5, 1.3, 1.0], "range_without_RPBE": [1.3, 1.1, 0.9]}}, "backward": {"rev-vdW-DF2_zero_point_change_to_the_top_eV": -0.02, "rev-vdW-DF2_prefactor_over_the_top_at_300_°C_per_s": "4.3e+12", "log10_rate_constant_per_s": {"rev-vdW-DF2": [0.1, 2.3, 3.8], "r²SCAN+rVV10": [-0.9, 1.5, 3.2], "optB88-vdW": [0.0, 2.2, 3.8], "RPBE": [1.6, 3.6, 5.0], "range": [2.5, 2.1, 1.8], "range_without_RPBE": [1.0, 0.8, 0.6]}}}, "in_rev-vdW-DF2": {"apart": {"SiFN(CH3)2*": "Si to 2 Mo", "N(CH3)2*": "N to 2 Mo", "SiF*": "Si to 2 Mo and 1 Si"}, "along_the_path": {"before": {"eV_against_the_top_on_the_structures_mesh": -0.18, "parting_N5–Si10_Å": 1.98, "bonded": "N to 1 Si; Si to 2 Mo"}, "top": {"eV_against_the_top_on_the_structures_mesh": 0.0, "parting_N5–Si10_Å": 2.55, "bonded": "N to 1 Si; Si to 2 Mo"}, "after": {"eV_against_the_top_on_the_structures_mesh": -0.62, "parting_N5–Si10_Å": 4.16, "bonded": "N to 1 Si; Si to 2 Mo and 1 Si"}}, "at_the_top": {"bonds_to_the_slab_Å": {"N5–Si(s)": [1.9], "Si10–Mo(s)": [2.4, 2.48]}, "own_bonds_Å": {"C1–N5": 1.47, "N5–C6": 1.47, "Si10–F11": 1.62}, "bader_charge_e": -0.56, "bader_charges_e": {"C1": 0.3, "N5": -1.3, "C6": 0.29, "Si10": 0.93, "F11": -0.86}, "work_function_eV": {"clean": 4.92, "with_it": 4.32}, "d_band_centre_of_the_bonded_atoms_when_clean_eV": -0.32, "largest_move_of_a_slab_atom_Å": 0.26, "wavenumbers_cm-1": "129i 64 100 104 146 179 219 233 259 266 281 302 355 499 825 876 1014 1062 1106 1116 1190 1378 1401 1414 1425 1431 1443 2867 2892 2949 2952 2993 3000", "structure_Å": "C1 0.00 0.00 2.88; H2 -0.93 0.47 2.50; H3 0.34 0.57 3.75; H4 -0.23 -1.04 3.19; N5 1.04 0.03 1.83; C6 2.31 -0.46 2.39; H7 2.27 -1.53 2.67; H8 2.54 0.13 3.30; H9 3.12 -0.32 1.67; Si10 1.42 2.43 1.05; F11 0.84 2.85 2.50; Si(s) 0.46 -0.68 0.17; Mo(s) 2.67 3.55 -0.78; Mo(s) 0.69 1.57 -1.07"}}, "run_times": ["a search for a fragment's poses with the learned potential PET-MAD (65 atoms): 963 s on 16 vCPUs (Intel Xeon).", "a search for a step's saddles with the learned potential PET-MAD (65 atoms): 452 s on 16 vCPUs (AMD EPYC).", "rev-vdW-DF2 search for a saddle and its ends in our DFT code, with the learned potential PET-MAD choosing the steps, 2 runs (65 atoms): 392 to 932 s each on 16 vCPUs (AMD EPYC, Intel Xeon).", "rev-vdW-DF2 relaxation of a slab in our DFT code (54 atoms): 20 s on 16 vCPUs (AMD EPYC).", "rev-vdW-DF2 single point on a slab in our DFT code, with a search for lower electronic states, 3 runs (54 to 65 atoms): 17 to 181 s each on 16 vCPUs (AMD EPYC, Intel Xeon).", "r²SCAN+rVV10 single point on a slab in our DFT code, with a search for lower electronic states, 2 runs (54 to 65 atoms): 51 to 115 s each on 16 vCPUs (AMD EPYC).", "optB88-vdW single point on a slab in our DFT code, with a search for lower electronic states, 2 runs (54 to 65 atoms): 41 to 42 s each on 16 vCPUs (AMD EPYC, Intel Xeon).", "RPBE single point on a slab in our DFT code, with a search for lower electronic states, 2 runs (54 to 65 atoms): 25 to 41 s each on 16 vCPUs (AMD EPYC, Intel Xeon).", "searches for saddles and their ends with a learned potential, and not DFT (65 atoms): 33 s on one shared H100.", "rev-vdW-DF2 force constants of an adsorbate by finite differences in our DFT code, 2 runs (65 atoms): 634 to 803 s each on 16 vCPUs (Intel Xeon)."]}